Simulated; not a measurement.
{"formula": "Na5Al3F14", "space_group": "P4/mnc", "property": "relaxed structure and ground state", "method": {"name": "r²SCAN+D3", "program": "dft", "in_general": "The crystal is relaxed with density functional theory in a plane-wave PAW code, using r²SCAN+D3, with spin. That is r²SCAN, a meta-GGA functional, with the D3(BJ) correction for dispersion forces. DFT starts from a learned potential's guess (PET-MAD or PET-OMat) where that lies near the starting structure, and from the starting structure too where the guess goes far. A few collinear magnetic orders are tried wherever a moment survives, and the relaxation keeps the starting symmetry unless such an order lowers it. All this is at 0 K, for perfectly ordered crystals, without zero-point energy, spin–orbit coupling or a Hubbard U. D3 adds an attraction between pairs of atoms, whose strength goes by their elements and their numbers of neighbours. It is used with Becke–Johnson damping and without its three-body term. D4 has one, but its pair terms differ too, since they depend on charges and have other fitted numbers. In the binding between layers, chains or molecules, that difference outweighed the triples in about half of 38 crystals that we compared. For some elements the pairs' strength can change abruptly with the number of neighbours, which put steps of up to 75 meV per atom in the energies of their measured crystals as we scaled the cells. Such steps turned up with Cr, Mn, Fe, Co, Ni, Ge, Mo, Tc, Ru, Pd, In, Sn, W, Re, Tl and Pb, though seldom with some of them."}, "structure": {"cell": {"a": 6.915, "c": 10.314}, "sites": [["Na", "2a", 0, 0, 0], ["Na", "8g", 0.2185, 0.7185, 0.25], ["Al", "2b", 0, 0, 0.5], ["Al", "4c", 0, 0.5, 0], ["F", "4e", 0, 0, 0.3263], ["F", "8h", 0.2522, 0.5764, 0], ["F", "16i", 0.043, 0.3193, 0.1212]], "relaxed_in": "r²SCAN+D3", "starting_structure": "a measured one from the Crystallography Open Database", "before_relaxation": {"space_group": "P4/mnc", "cell": {"a": 7.014, "c": 10.402}, "sites": [["Na", "2a", 0, 0, 0], ["Na", "8g", 0.2232, 0.7232, 0.25], ["Al", "2b", 0, 0, 0.5], ["Al", "4c", 0, 0.5, 0], ["F", "4e", 0, 0, 0.3289], ["F", "8h", 0.2523, 0.5642, 0], ["F", "16i", 0.0364, 0.3206, 0.1198]]}}, "values": {"volume_Å3_per_atom": 11.21, "density_g_per_cm3": 3.11, "formation_energy_eV_per_atom": -3.545, "band_gap_eV": 7.9, "least_direct_gap_eV": 7.93, "magnetic_order": "none"}, "measured": ["Measured at an unlisted temperature: a = 7.014 Å and c = 10.402 Å (Jacoboni et al., Journal of Solid State Chemistry, 1981; COD 9012139). The relaxed volume is 3.6% smaller. In the measured cell, the relaxed fractional coordinates put every atom within 0.09 Å of its measured place."], "notes_on_the_results": {"notes": ["Relaxed Na₅Al₃F₁₄: space group P4/mnc, 44 atoms in the primitive cell, 11.21 Å³ per atom, 3.11 g/cm³", "Neighbours: Na1 has 8 F at 2.55 Å [distorted NaF₈ cube]. Na2 has 8 F (4 at 2.23 to 2.26 and 4 at 2.59 to 2.77 Å) [2 more F at 3.30 Å]. Al1 and Al2 have 6 F at 1.79 to 1.82 Å [AlF₆ octahedron]. F1 has 1 Al at 1.79 Å and 4 Na at 2.59 Å. F2 has 2 Al at 1.79 and 1.82 Å (146° apart) and 2 Na at 2.77 Å. F3 has 1 Al at 1.79 Å and 3 Na (1 at 2.23, 1 at 2.26 and 1 at 2.55 Å). The shortest Na–Al distance is 3.35 Å, Al–Al 3.46 Å and Na–Na 3.49 Å.", "Formation energy: −3.545 eV per atom, from bcc Na (space group Im-3m), fcc Al (space group Fm-3m) and F₂ molecules.", "Magnetism: no moments survive from a start with parallel spins.", "Band gap (r²SCAN+D3): 7.90 eV, indirect, from M to Γ. The least direct gap is 7.93 eV, at Γ."]}, "run_times": {"this_calculation": ["The learned potential PET-MAD, first guess at the structure, which DFT may not use (44 atoms): 10 s on 4 vCPUs (Intel Xeon).", "r²SCAN+D3 single point, 2 runs (44 atoms): 13 s (96 k-points) and 17 s (36 k-points, spin-polarised) on 16 vCPUs (AMD EPYC).", "r²SCAN+D3 relaxation (44 atoms, 36 k-points, 7 steps): 28 s on 16 vCPUs (Intel Xeon).", "r²SCAN+D3 single point with band energies, 2 runs (44 atoms, 36 k-points): 14 s (bands at 15 k-points) and 27 s (bands at 34 k-points) on 16 vCPUs.", "s-dftd3, D3 dispersion energies at several volumes (44 atoms): 2 s on 4 vCPUs (AMD EPYC).", "Together these used 27 vCPU-minutes."]}}